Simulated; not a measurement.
{"material": "monolayer PtS₂ on Pt(111)", "family": "contacts to monolayer semiconductors", "design": {"channel": "PtS2", "contact": "Pt", "face": null}, "system": "monolayer PtS₂ on Pt(111)", "channel": "PtS₂", "contact": "Pt", "contact_structure": "fcc", "contact_face": "(111)", "method": "One unstrained sheet on a slab of the contact, relaxed in r²SCAN+rVV10 by our DFT code, with 0.1 eV of Gaussian smearing, from a structure that the learned potential PET-MAD had chosen and relaxed. The free sheet's HSE06 band edges, with spin–orbit shifts from r²SCAN in VASP, are placed by the electrostatic potential at the sheet's innermost atoms. The values are the cells' weighted mean.", "check_against_measurements": {"summary": "Against published spectra of 18 monolayers on clean conductors (such as those of Bruix et al.), hole barriers were 0.20 eV off (root mean square, and 0.64 at worst), and the change from one channel to another 0.13 eV off, while three monolayer transistors' electron barriers (Xing et al. and Liu et al.) were 0.16 to 0.63 eV under the calculated ones. The change from one contact to another is much less sure: in those spectra it was 0.23 eV off, no better than predicting no change (0.20), and in devices, mostly of thicker flakes that were calculated as one sheet, it was 0.34 eV off against 0.42, a gain that rests on one laboratory's series, with only 5 of 14 large calculated changes measured at half their size or more. One more measured contact gave no result, as its relaxation didn't settle. A later comparison, with one spectrum each of MoSSe, WSSe, PtTe₂, phosphorene, arsenene and PbI₂ (such as that of Sakano et al.), was worse: their hole barriers were 0.38 eV off (0.73 for phosphorene), and a change of channel 0.41 eV, against 0.73 for predicting none. Beyond those, only the dichalcogenides of Mo and W, PtSe₂, InSe and GaSe were compared. The other properties, the metallic compounds and most of the other contacts weren't.", "properties": {"electron barrier": {"bar": "missed, with an error of 0.23 eV in a change of contact in spectra, against 0.20 for predicting no change, though it met the bar in devices and, over all the spectra, for a change of channel", "least_change_taken_as_resolved": "0.45 eV"}, "hole barrier": {"bar": "missed, with an error of 0.23 eV in a change of contact in spectra, against 0.20 for predicting no change, though it met the bar in devices and, over all the spectra, for a change of channel", "least_change_taken_as_resolved": "0.45 eV"}}, "failed": {"a barrier's change between two contacts, against spectra": "an error in a change of 0.23 eV, against a bar of 0.40 and 0.20 for predicting no change, though it beat that against devices"}}, "limits": "This is an ideal, clean and static contact to an undoped sheet, unlike a metal that is evaporated straight onto one. The free sheet's edges are moved rigidly, which leaves out the contact's screening of the gap and the mixing of their states. Barriers read from transistors can be far lower. Only pure Fe, Co and Ni have spin, and no charge density wave is looked for. The sheet can shift one thin slab's work function by up to about 0.3 eV.", "caution": "Some of these results are doubtful; see the notes after them.", "definitions": "The electron barrier is the sheet's conduction edge less the Fermi level, and the hole barrier the Fermi level less its valence edge. The spacing is between the two facing planes of atoms. The work of separation parts the two without letting either relax.", "free_sheet": {"structure": "1T", "lattice_A": [3.523, 3.523], "ionisation_energy_eV": 6.964, "electron_affinity_eV": 4.313}, "values": {"electron_barrier_eV": 1.229, "hole_barrier_eV": 1.421, "work_function_of_slab_underside_eV": 5.849, "vacuum_level_change_on_adding_sheet_eV": -0.438, "rigid_work_of_separation_J_per_m2": 1.598, "spacing_between_outer_planes_A": 2.181}, "cells": [{"contact_thickness": "4 planes", "contact_strains": [-0.0012, -0.0012], "area_A2": 139.76, "weight": 0.5, "values": {"electron_barrier_eV": 1.237, "hole_barrier_eV": 1.413, "work_function_of_slab_underside_eV": 5.873, "vacuum_level_change_on_adding_sheet_eV": -0.459, "rigid_work_of_separation_J_per_m2": 1.551, "spacing_between_outer_planes_A": 2.193}, "largest_force_eV_per_A": 0.011, "structure_from_learned_potential": {"cell_A": [[-3.523, 12.205, 0.0], [-8.808, -9.154, 0.0], [0.0, 0.0, 25.823]], "symbols": ["Pt", "S", "S", "Pt", "S", "S", "Pt", "S", "S", "Pt", "S", "S", "Pt", "S", "S", "Pt", "S", "S", "Pt", "S", "S", "Pt", "S", "S", "Pt", "S", "S", "Pt", "S", "S", "Pt", "S", "S", "Pt", "S", "S", "Pt", "S", "S", "Pt", "Pt", "Pt", "Pt", "Pt", "Pt", "Pt", "Pt", "Pt", "Pt", "Pt", "Pt", "Pt", "Pt", "Pt", "Pt", "Pt", "Pt", "Pt", "Pt", "Pt", "Pt", "Pt", "Pt", "Pt", "Pt", "Pt", "Pt", "Pt", "Pt", "Pt", "Pt", "Pt", "Pt", "Pt", "Pt", "Pt", "Pt", "Pt", "Pt", "Pt", "Pt", "Pt", "Pt", "Pt", "Pt", "Pt", "Pt", "Pt", "Pt", "Pt", "Pt", "Pt", "Pt", "Pt", "Pt", "Pt", "Pt", "Pt", "Pt", "Pt", "Pt", "Pt", "Pt", "Pt", "Pt", "Pt", "Pt", "Pt", "Pt", "Pt", "Pt", "Pt", "Pt", "Pt", "Pt", "Pt", "Pt", "Pt", "Pt", "Pt", "Pt", "Pt", "Pt"], "positions_A": [[-13.082, -1.183, 17.324], [-13.095, 0.808, 18.674], [-11.273, -0.054, 16.201], [-14.811, 1.852, 17.325], [-14.844, 3.904, 18.597], [-12.94, 2.889, 16.209], [-16.584, 4.888, 17.318], [-16.531, 6.947, 18.57], [-14.766, 5.878, 16.027], [-11.29, 1.872, 17.534], [-11.322, 3.913, 18.823], [-9.544, 2.882, 16.298], [-13.036, 4.903, 17.414], [-13.094, 6.992, 18.581], [-11.216, 5.841, 16.214], [-14.819, 7.957, 17.237], [-14.847, 9.947, 18.565], [-13.036, 9.03, 16.013], [-9.533, 4.889, 17.542], [-9.546, 6.984, 18.691], [-7.837, 5.818, 16.213], [-11.28, 7.964, 17.339], [-11.306, 9.979, 18.595], [-9.555, 8.926, 16.028], [-13.07, 11.036, 17.396], [-13.073, 13.014, 18.81], [-11.374, 12.136, 16.197], [-6.033, 4.889, 17.408], [-5.994, 6.951, 18.604], [-4.326, 5.909, 16.022], [-7.791, 7.948, 17.338], [-7.779, 10.0, 18.53], [-5.983, 8.977, 16.016], [-9.54, 11.025, 17.318], [-9.494, 13.031, 18.658], [-7.794, 12.066, 16.0], [-11.321, 14.067, 17.528], [-11.269, 16.103, 18.818], [-9.661, 15.057, 16.199], [-0.058, -0.053, 13.964], [-1.314, 2.457, 13.928], [-2.793, 0.105, 13.898], [-4.28, -2.18, 13.827], [-5.818, -4.452, 13.925], [-7.372, -6.792, 13.965], [-2.517, 4.937, 13.798], [-4.004, 2.629, 13.872], [-5.481, 0.289, 13.916], [-7.008, -2.035, 13.881], [-8.587, -4.346, 13.89], [-3.767, 7.381, 13.87], [-5.26, 5.138, 13.927], [-6.721, 2.808, 13.961], [-8.232, 0.407, 13.961], [-9.78, -1.931, 13.92], [-5.061, 9.828, 13.922], [-6.558, 7.594, 13.898], [-8.057, 5.308, 13.964], [-9.557, 2.905, 13.987], [-11.064, 0.494, 13.963], [-10.989, 2.18, 11.598], [-8.724, -7.556, 11.598], [-1.426, -0.726, 11.598], [-6.459, 9.154, 11.598], [-7.969, 6.829, 11.598], [-9.479, 4.504, 11.598], [-9.983, -5.085, 11.598], [-2.684, 1.744, 11.598], [-4.194, -0.581, 11.598], [-5.704, -2.906, 11.598], [-7.214, -5.231, 11.598], [-2.433, 6.538, 11.598], [-3.943, 4.214, 11.598], [-5.453, 1.889, 11.598], [-6.963, -0.436, 11.598], [-8.473, -2.761, 11.598], [-3.691, 9.008, 11.598], [-5.201, 6.684, 11.598], [-6.711, 4.359, 11.598], [-8.221, 2.034, 11.598], [-9.731, -0.291, 11.598], [-9.647, 1.308, 9.314], [-10.905, 3.778, 9.314], [-3.607, 10.607, 9.314], [-5.117, 8.282, 9.314], [-6.627, 5.957, 9.314], [-8.137, 3.632, 9.314], [-8.64, -5.957, 9.314], [-1.342, 0.872, 9.314], [-2.852, -1.453, 9.314], [-4.362, -3.778, 9.314], [-5.872, -6.102, 9.314], [-9.899, -3.487, 9.314], [-2.6, 3.342, 9.314], [-4.11, 1.017, 9.314], [-5.62, -1.308, 9.314], [-7.13, -3.632, 9.314], [-2.349, 8.137, 9.314], [-3.859, 5.812, 9.314], [-5.369, 3.487, 9.314], [-6.879, 1.162, 9.314], [-8.389, -1.162, 9.314], [-8.305, 0.436, 7.0], [-9.563, 2.906, 7.0], [-11.073, 0.581, 7.0], [-3.775, 7.41, 7.0], [-5.285, 5.085, 7.0], [-6.795, 2.761, 7.0], [-7.298, -6.829, 7.0], [0.0, 0.0, 7.0], [-5.033, 9.88, 7.0], [-6.543, 7.556, 7.0], [-8.053, 5.231, 7.0], [-8.556, -4.359, 7.0], [-1.258, 2.47, 7.0], [-2.768, 0.145, 7.0], [-4.278, -2.18, 7.0], [-5.788, -4.504, 7.0], [-9.815, -1.889, 7.0], [-2.517, 4.94, 7.0], [-4.027, 2.615, 7.0], [-5.537, 0.291, 7.0], [-7.047, -2.034, 7.0]]}, "structure_after_dft": {"cell_A": [[-3.523, 12.205, 0.0], [-8.808, -9.154, 0.0], [0.0, 0.0, 25.823]], "symbols": ["Pt", "S", "S", "Pt", "S", "S", "Pt", "S", "S", "Pt", "S", "S", "Pt", "S", "S", "Pt", "S", "S", "Pt", "S", "S", "Pt", "S", "S", "Pt", "S", "S", "Pt", "S", "S", "Pt", "S", "S", "Pt", "S", "S", "Pt", "S", "S", "Pt", "Pt", "Pt", "Pt", "Pt", "Pt", "Pt", "Pt", "Pt", "Pt", "Pt", "Pt", "Pt", "Pt", "Pt", "Pt", "Pt", "Pt", "Pt", "Pt", "Pt", "Pt", "Pt", "Pt", "Pt", "Pt", "Pt", "Pt", "Pt", "Pt", "Pt", "Pt", "Pt", "Pt", "Pt", "Pt", "Pt", "Pt", "Pt", "Pt", "Pt", "Pt", "Pt", "Pt", "Pt", "Pt", "Pt", "Pt", "Pt", "Pt", "Pt", "Pt", "Pt", "Pt", "Pt", "Pt", "Pt", "Pt", "Pt", "Pt", "Pt", "Pt", "Pt", "Pt", "Pt", "Pt", "Pt", "Pt", "Pt", "Pt", "Pt", "Pt", "Pt", "Pt", "Pt", "Pt", "Pt", "Pt", "Pt", "Pt", "Pt", "Pt", "Pt", "Pt"], "positions_A": [[-13.089, -1.18, 17.305], [-13.108, 0.8, 18.656], [-11.271, -0.044, 16.185], [-14.822, 1.853, 17.344], [-14.856, 3.914, 18.582], [-12.951, 2.887, 16.203], [-16.582, 4.895, 17.305], [-16.516, 6.957, 18.522], [-14.77, 5.863, 15.98], [-11.297, 1.877, 17.533], [-11.324, 3.92, 18.81], [-9.546, 2.887, 16.302], [-13.048, 4.913, 17.405], [-13.109, 7.015, 18.528], [-11.219, 5.844, 16.197], [-14.826, 7.967, 17.185], [-14.857, 9.938, 18.517], [-13.024, 9.055, 15.966], [-9.539, 4.904, 17.538], [-9.559, 7.007, 18.667], [-7.843, 5.834, 16.204], [-11.288, 7.984, 17.316], [-11.307, 9.978, 18.577], [-9.546, 8.965, 15.993], [-13.07, 11.038, 17.39], [-13.075, 13.026, 18.8], [-11.363, 12.139, 16.192], [-6.034, 4.904, 17.399], [-5.993, 6.966, 18.581], [-4.348, 5.923, 15.975], [-7.796, 7.969, 17.347], [-7.782, 10.005, 18.531], [-6.009, 8.986, 15.986], [-9.534, 11.032, 17.339], [-9.481, 13.039, 18.649], [-7.784, 12.047, 15.979], [-11.318, 14.074, 17.53], [-11.276, 16.109, 18.805], [-9.667, 15.061, 16.186], [-0.061, -0.051, 13.975], [-1.321, 2.466, 13.906], [-2.804, 0.123, 13.874], [-4.278, -2.18, 13.845], [-5.814, -4.47, 13.888], [-7.371, -6.806, 13.973], [-2.517, 4.936, 13.797], [-4.011, 2.65, 13.874], [-5.49, 0.294, 13.883], [-7.012, -2.059, 13.871], [-8.598, -4.368, 13.882], [-3.745, 7.378, 13.873], [-5.248, 5.14, 13.906], [-6.729, 2.812, 13.968], [-8.23, 0.398, 13.969], [-9.783, -1.949, 13.905], [-5.046, 9.835, 13.887], [-6.536, 7.597, 13.876], [-8.053, 5.308, 13.975], [-9.556, 2.902, 14.021], [-11.051, 0.497, 13.968], [-10.989, 2.18, 11.592], [-8.724, -7.556, 11.592], [-1.426, -0.726, 11.592], [-6.459, 9.154, 11.592], [-7.969, 6.829, 11.592], [-9.479, 4.504, 11.592], [-9.983, -5.085, 11.592], [-2.684, 1.744, 11.592], [-4.194, -0.581, 11.592], [-5.704, -2.906, 11.592], [-7.214, -5.231, 11.592], [-2.433, 6.538, 11.592], [-3.943, 4.214, 11.592], [-5.453, 1.889, 11.592], [-6.963, -0.436, 11.592], [-8.473, -2.761, 11.592], [-3.691, 9.008, 11.592], [-5.201, 6.684, 11.592], [-6.711, 4.359, 11.592], [-8.221, 2.034, 11.592], [-9.731, -0.291, 11.592], [-9.647, 1.308, 9.324], [-10.905, 3.778, 9.324], [-3.607, 10.607, 9.324], [-5.117, 8.282, 9.324], [-6.627, 5.957, 9.324], [-8.137, 3.632, 9.324], [-8.64, -5.957, 9.324], [-1.342, 0.872, 9.324], [-2.852, -1.453, 9.324], [-4.362, -3.778, 9.324], [-5.872, -6.102, 9.324], [-9.899, -3.487, 9.324], [-2.6, 3.342, 9.324], [-4.11, 1.017, 9.324], [-5.62, -1.308, 9.324], [-7.13, -3.632, 9.324], [-2.349, 8.137, 9.324], [-3.859, 5.812, 9.324], [-5.369, 3.487, 9.324], [-6.879, 1.162, 9.324], [-8.389, -1.162, 9.324], [-8.305, 0.436, 7.024], [-9.563, 2.906, 7.024], [-11.073, 0.581, 7.024], [-3.775, 7.41, 7.024], [-5.285, 5.085, 7.024], [-6.795, 2.761, 7.024], [-7.298, -6.829, 7.024], [0.0, 0.0, 7.024], [-5.033, 9.88, 7.024], [-6.543, 7.556, 7.024], [-8.053, 5.231, 7.024], [-8.556, -4.359, 7.024], [-1.258, 2.47, 7.024], [-2.768, 0.145, 7.024], [-4.278, -2.18, 7.024], [-5.788, -4.504, 7.024], [-9.815, -1.889, 7.024], [-2.517, 4.94, 7.024], [-4.027, 2.615, 7.024], [-5.537, 0.291, 7.024], [-7.047, -2.034, 7.024]]}}, {"contact_thickness": "5 planes", "contact_strains": [-0.0012, -0.0012], "area_A2": 139.76, "weight": 0.5, "values": {"electron_barrier_eV": 1.222, "hole_barrier_eV": 1.429, "work_function_of_slab_underside_eV": 5.825, "vacuum_level_change_on_adding_sheet_eV": -0.417, "rigid_work_of_separation_J_per_m2": 1.646, "spacing_between_outer_planes_A": 2.169}, "largest_force_eV_per_A": 0.015, "structure_from_learned_potential": {"cell_A": [[-3.523, 12.205, 0.0], [-8.808, -9.154, 0.0], [0.0, 0.0, 28.123]], "symbols": ["Pt", "S", "S", "Pt", "S", "S", "Pt", "S", "S", "Pt", "S", "S", "Pt", "S", "S", "Pt", "S", "S", "Pt", "S", "S", "Pt", "S", "S", "Pt", "S", "S", "Pt", "S", "S", "Pt", "S", "S", "Pt", "S", "S", "Pt", "S", "S", "Pt", "Pt", "Pt", "Pt", "Pt", "Pt", "Pt", "Pt", "Pt", "Pt", "Pt", "Pt", "Pt", "Pt", "Pt", "Pt", "Pt", "Pt", "Pt", "Pt", "Pt", "Pt", "Pt", "Pt", "Pt", "Pt", "Pt", "Pt", "Pt", "Pt", "Pt", "Pt", "Pt", "Pt", "Pt", "Pt", "Pt", "Pt", "Pt", "Pt", "Pt", "Pt", "Pt", "Pt", "Pt", "Pt", "Pt", "Pt", "Pt", "Pt", "Pt", "Pt", "Pt", "Pt", "Pt", "Pt", "Pt", "Pt", "Pt", "Pt", "Pt", "Pt", "Pt", "Pt", "Pt", "Pt", "Pt", "Pt", "Pt", "Pt", "Pt", "Pt", "Pt", "Pt", "Pt", "Pt", "Pt", "Pt", "Pt", "Pt", "Pt", "Pt", "Pt", "Pt", "Pt", "Pt", "Pt", "Pt", "Pt", "Pt", "Pt", "Pt", "Pt", "Pt", "Pt", "Pt", "Pt", "Pt", "Pt", "Pt", "Pt", "Pt", "Pt", "Pt", "Pt"], "positions_A": [[-13.086, -1.185, 19.622], [-13.099, 0.805, 20.973], [-11.277, -0.057, 18.5], [-14.815, 1.85, 19.624], [-14.847, 3.902, 20.896], [-12.944, 2.887, 18.508], [-16.588, 4.886, 19.618], [-16.534, 6.945, 20.871], [-14.771, 5.875, 18.325], [-11.293, 1.87, 19.833], [-11.326, 3.911, 21.123], [-9.547, 2.881, 18.598], [-13.04, 4.902, 19.713], [-13.098, 6.99, 20.879], [-11.219, 5.839, 18.514], [-14.823, 7.955, 19.536], [-14.851, 9.945, 20.864], [-13.039, 9.028, 18.312], [-9.537, 4.887, 19.842], [-9.551, 6.982, 20.991], [-7.84, 5.817, 18.514], [-11.283, 7.963, 19.639], [-11.31, 9.977, 20.895], [-9.558, 8.925, 18.328], [-13.074, 11.034, 19.696], [-13.077, 13.012, 21.11], [-11.377, 12.135, 18.497], [-6.036, 4.887, 19.709], [-5.997, 6.949, 20.904], [-4.33, 5.906, 18.323], [-7.795, 7.947, 19.639], [-7.782, 9.999, 20.83], [-5.988, 8.973, 18.315], [-9.543, 11.024, 19.618], [-9.498, 13.029, 20.959], [-7.798, 12.064, 18.3], [-11.324, 14.065, 19.829], [-11.273, 16.101, 21.119], [-9.664, 15.055, 18.5], [-0.059, -0.053, 16.265], [-1.315, 2.457, 16.23], [-2.793, 0.105, 16.198], [-4.28, -2.18, 16.127], [-5.819, -4.452, 16.226], [-7.374, -6.792, 16.266], [-2.517, 4.937, 16.098], [-4.004, 2.63, 16.174], [-5.481, 0.29, 16.218], [-7.008, -2.035, 16.183], [-8.588, -4.346, 16.192], [-3.767, 7.381, 16.17], [-5.259, 5.139, 16.23], [-6.72, 2.808, 16.262], [-8.232, 0.406, 16.262], [-9.78, -1.932, 16.222], [-5.062, 9.829, 16.223], [-6.558, 7.595, 16.2], [-8.057, 5.309, 16.266], [-9.558, 2.904, 16.288], [-11.065, 0.493, 16.264], [-10.989, 2.18, 13.893], [-8.724, -7.556, 13.893], [-1.426, -0.726, 13.893], [-6.459, 9.154, 13.893], [-7.969, 6.829, 13.893], [-9.479, 4.504, 13.893], [-9.983, -5.085, 13.893], [-2.684, 1.744, 13.893], [-4.194, -0.581, 13.893], [-5.704, -2.906, 13.893], [-7.214, -5.231, 13.893], [-2.433, 6.538, 13.893], [-3.943, 4.214, 13.893], [-5.453, 1.889, 13.893], [-6.963, -0.436, 13.893], [-8.473, -2.761, 13.893], [-3.691, 9.008, 13.893], [-5.201, 6.684, 13.893], [-6.711, 4.359, 13.893], [-8.221, 2.034, 13.893], [-9.731, -0.291, 13.893], [-9.647, 1.308, 11.6], [-10.905, 3.778, 11.6], [-3.607, 10.607, 11.6], [-5.117, 8.282, 11.6], [-6.627, 5.957, 11.6], [-8.137, 3.632, 11.6], [-8.64, -5.957, 11.6], [-1.342, 0.872, 11.6], [-2.852, -1.453, 11.6], [-4.362, -3.778, 11.6], [-5.872, -6.102, 11.6], [-9.899, -3.487, 11.6], [-2.6, 3.342, 11.6], [-4.11, 1.017, 11.6], [-5.62, -1.308, 11.6], [-7.13, -3.632, 11.6], [-2.349, 8.137, 11.6], [-3.859, 5.812, 11.6], [-5.369, 3.487, 11.6], [-6.879, 1.162, 11.6], [-8.389, -1.162, 11.6], [-8.305, 0.436, 9.317], [-9.563, 2.906, 9.317], [-11.073, 0.581, 9.317], [-3.775, 7.41, 9.317], [-5.285, 5.085, 9.317], [-6.795, 2.761, 9.317], [-7.298, -6.829, 9.317], [0.0, 0.0, 9.317], [-5.033, 9.88, 9.317], [-6.543, 7.556, 9.317], [-8.053, 5.231, 9.317], [-8.556, -4.359, 9.317], [-1.258, 2.47, 9.317], [-2.768, 0.145, 9.317], [-4.278, -2.18, 9.317], [-5.788, -4.504, 9.317], [-9.815, -1.889, 9.317], [-2.517, 4.94, 9.317], [-4.027, 2.615, 9.317], [-5.537, 0.291, 9.317], [-7.047, -2.034, 9.317], [-6.963, -0.436, 7.0], [-8.221, 2.034, 7.0], [-9.731, -0.291, 7.0], [-2.433, 6.538, 7.0], [-3.943, 4.214, 7.0], [-5.453, 1.889, 7.0], [-9.479, 4.504, 7.0], [-10.989, 2.18, 7.0], [-3.691, 9.008, 7.0], [-5.201, 6.684, 7.0], [-6.711, 4.359, 7.0], [-7.214, -5.231, 7.0], [-8.724, -7.556, 7.0], [-1.426, -0.726, 7.0], [-6.459, 9.154, 7.0], [-7.969, 6.829, 7.0], [-8.473, -2.761, 7.0], [-9.983, -5.085, 7.0], [-2.684, 1.744, 7.0], [-4.194, -0.581, 7.0], [-5.704, -2.906, 7.0]]}, "structure_after_dft": {"cell_A": [[-3.523, 12.205, 0.0], [-8.808, -9.154, 0.0], [0.0, 0.0, 28.123]], "symbols": ["Pt", "S", "S", "Pt", "S", "S", "Pt", "S", "S", "Pt", "S", "S", "Pt", "S", "S", "Pt", "S", "S", "Pt", "S", "S", "Pt", "S", "S", "Pt", "S", "S", "Pt", "S", "S", "Pt", "S", "S", "Pt", "S", "S", "Pt", "S", "S", "Pt", "Pt", "Pt", "Pt", "Pt", "Pt", "Pt", "Pt", "Pt", "Pt", "Pt", "Pt", "Pt", "Pt", "Pt", "Pt", "Pt", "Pt", "Pt", "Pt", "Pt", "Pt", "Pt", "Pt", "Pt", "Pt", "Pt", "Pt", "Pt", "Pt", "Pt", "Pt", "Pt", "Pt", "Pt", "Pt", "Pt", "Pt", "Pt", "Pt", "Pt", "Pt", "Pt", "Pt", "Pt", "Pt", "Pt", "Pt", "Pt", "Pt", "Pt", "Pt", "Pt", "Pt", "Pt", "Pt", "Pt", "Pt", "Pt", "Pt", "Pt", "Pt", "Pt", "Pt", "Pt", "Pt", "Pt", "Pt", "Pt", "Pt", "Pt", "Pt", "Pt", "Pt", "Pt", "Pt", "Pt", "Pt", "Pt", "Pt", "Pt", "Pt", "Pt", "Pt", "Pt", "Pt", "Pt", "Pt", "Pt", "Pt", "Pt", "Pt", "Pt", "Pt", "Pt", "Pt", "Pt", "Pt", "Pt", "Pt", "Pt", "Pt", "Pt", "Pt", "Pt"], "positions_A": [[-13.093, -1.179, 19.564], [-13.111, 0.801, 20.925], [-11.273, -0.04, 18.46], [-14.824, 1.853, 19.603], [-14.86, 3.92, 20.841], [-12.952, 2.887, 18.477], [-16.586, 4.895, 19.565], [-16.513, 6.964, 20.777], [-14.787, 5.862, 18.227], [-11.3, 1.879, 19.808], [-11.327, 3.923, 21.085], [-9.549, 2.887, 18.584], [-13.055, 4.916, 19.665], [-13.121, 7.018, 20.781], [-11.22, 5.842, 18.47], [-14.83, 7.968, 19.425], [-14.86, 9.929, 20.772], [-13.021, 9.05, 18.215], [-9.542, 4.904, 19.812], [-9.563, 7.009, 20.935], [-7.848, 5.833, 18.478], [-11.291, 7.986, 19.574], [-11.315, 9.975, 20.838], [-9.552, 8.971, 18.253], [-13.074, 11.036, 19.653], [-13.08, 13.027, 21.077], [-11.368, 12.143, 18.468], [-6.034, 4.906, 19.66], [-5.992, 6.966, 20.841], [-4.349, 5.934, 18.223], [-7.801, 7.97, 19.606], [-7.786, 10.006, 20.788], [-6.014, 8.984, 18.246], [-9.539, 11.035, 19.6], [-9.485, 13.041, 20.92], [-7.787, 12.048, 18.24], [-11.324, 14.074, 19.806], [-11.279, 16.109, 21.082], [-9.674, 15.061, 18.461], [-0.052, -0.051, 16.262], [-1.307, 2.458, 16.188], [-2.799, 0.117, 16.169], [-4.277, -2.18, 16.137], [-5.812, -4.472, 16.179], [-7.363, -6.809, 16.258], [-2.515, 4.935, 16.09], [-4.004, 2.644, 16.173], [-5.49, 0.293, 16.176], [-7.007, -2.055, 16.169], [-8.593, -4.363, 16.176], [-3.751, 7.376, 16.171], [-5.259, 5.133, 16.188], [-6.733, 2.805, 16.255], [-8.233, 0.403, 16.257], [-9.781, -1.937, 16.188], [-5.046, 9.836, 16.179], [-6.542, 7.596, 16.173], [-8.057, 5.301, 16.262], [-9.556, 2.9, 16.309], [-11.054, 0.503, 16.254], [-10.989, 2.18, 13.878], [-8.724, -7.556, 13.878], [-1.426, -0.726, 13.878], [-6.459, 9.154, 13.878], [-7.969, 6.829, 13.878], [-9.479, 4.504, 13.878], [-9.983, -5.085, 13.878], [-2.684, 1.744, 13.878], [-4.194, -0.581, 13.878], [-5.704, -2.906, 13.878], [-7.214, -5.231, 13.878], [-2.433, 6.538, 13.878], [-3.943, 4.214, 13.878], [-5.453, 1.889, 13.878], [-6.963, -0.436, 13.878], [-8.473, -2.761, 13.878], [-3.691, 9.008, 13.878], [-5.201, 6.684, 13.878], [-6.711, 4.359, 13.878], [-8.221, 2.034, 13.878], [-9.731, -0.291, 13.878], [-9.647, 1.308, 11.614], [-10.905, 3.778, 11.614], [-3.607, 10.607, 11.614], [-5.117, 8.282, 11.614], [-6.627, 5.957, 11.614], [-8.137, 3.632, 11.614], [-8.64, -5.957, 11.614], [-1.342, 0.872, 11.614], [-2.852, -1.453, 11.614], [-4.362, -3.778, 11.614], [-5.872, -6.102, 11.614], [-9.899, -3.487, 11.614], [-2.6, 3.342, 11.614], [-4.11, 1.017, 11.614], [-5.62, -1.308, 11.614], [-7.13, -3.632, 11.614], [-2.349, 8.137, 11.614], [-3.859, 5.812, 11.614], [-5.369, 3.487, 11.614], [-6.879, 1.162, 11.614], [-8.389, -1.162, 11.614], [-8.305, 0.436, 9.354], [-9.563, 2.906, 9.354], [-11.073, 0.581, 9.354], [-3.775, 7.41, 9.354], [-5.285, 5.085, 9.354], [-6.795, 2.761, 9.354], [-7.298, -6.829, 9.354], [0.0, 0.0, 9.354], [-5.033, 9.88, 9.354], [-6.543, 7.556, 9.354], [-8.053, 5.231, 9.354], [-8.556, -4.359, 9.354], [-1.258, 2.47, 9.354], [-2.768, 0.145, 9.354], [-4.278, -2.18, 9.354], [-5.788, -4.504, 9.354], [-9.815, -1.889, 9.354], [-2.517, 4.94, 9.354], [-4.027, 2.615, 9.354], [-5.537, 0.291, 9.354], [-7.047, -2.034, 9.354], [-6.963, -0.436, 7.057], [-8.221, 2.034, 7.057], [-9.731, -0.291, 7.057], [-2.433, 6.538, 7.057], [-3.943, 4.214, 7.057], [-5.453, 1.889, 7.057], [-9.479, 4.504, 7.057], [-10.989, 2.18, 7.057], [-3.691, 9.008, 7.057], [-5.201, 6.684, 7.057], [-6.711, 4.359, 7.057], [-7.214, -5.231, 7.057], [-8.724, -7.556, 7.057], [-1.426, -0.726, 7.057], [-6.459, 9.154, 7.057], [-7.969, 6.829, 7.057], [-8.473, -2.761, 7.057], [-9.983, -5.085, 7.057], [-2.684, 1.744, 7.057], [-4.194, -0.581, 7.057], [-5.704, -2.906, 7.057]]}}], "notes_on_the_results": {"notes": ["the sheet is chemically bound, by over 1 J/m², so mixed states may lie in its gap, and the barriers only say where the free sheet's edges would lie"]}, "run_times": ["starting structure from the learned potential PET-MAD, 2 runs (123 to 144 atoms): 93 to 141 s each on 16 vCPUs (AMD EPYC).", "r²SCAN+rVV10 relaxation in our DFT code, 2 runs (123 to 144 atoms): 423 to 640 s each on 60 vCPUs (AMD EPYC).", "r²SCAN+rVV10 single point in our DFT code, 2 runs (123 to 144 atoms): 220 to 302 s each on 60 vCPUs (AMD EPYC).", "r²SCAN+rVV10 single points on the whole and its two parts in our DFT code, 2 runs (123 to 144 atoms): 146 to 210 s each on 60 vCPUs (AMD EPYC)."]}